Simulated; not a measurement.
{"formula": "CoSc2TiO6", "space_group": "R3", "property": "orbital make-up of the electronic states", "method": {"name": "r²SCAN+U (U = 2.3 eV on Co and 1.4 eV on Ti), with Löwdin's projections of the states", "program": "our DFT code", "known_error": "In our tests on eleven compounds of Cr to Ni, VASP's U, which acts on other orbitals than our DFT code's, gave the d states 1 to 9 points more of the valence edge, in one made the lowest empty state another band's, and moved the d states' centre up by up to 0.4 eV and the anion's p down by up to 0.6 in the five where those were compared, while another choice of orbitals often changes a share by 10 to 60% of itself."}, "notes": ["Our DFT code projects the states on free atoms' orbitals, made orthogonal by Löwdin's method, and our own script averages over energy, so counts and shares are approximate.", "A shell's centre is the mean energy of the middle 80% of its filled states, over all its element's atoms, and its marks are the means around their 10% and 90% points. Its count includes its share of the bonds, so a formally empty shell has one too.", "What a shell has below the lowest energy that is counted, as in the 2s bands of N, O and F, is left out, so its count can be short.", "Energies are from the valence-band top, and states are counted down to −12 eV. A shell may have gaps between its marks, so its centre is a mean and needn't be a level. Weight in a distant band can pull a mark far out, and the centre too.", "The U lowers the filled states of the shell that it acts on and raises the empty ones, so these figures depend on its size.", "The shares of the highest filled and the lowest empty state are means over any states that are degenerate with them. Those within 0.3 eV can differ, since a flatter band nearby can outweigh that state.", "The rest of the states lies in shells that aren't named, such as most elements' outer s, or in no orbital, as between the atoms. Most metals' empty p shells aren't projected on, so their neighbours' counts and shares take in part of that weight.", "The d shell of Sc is wide enough to take in part of the neighbours' states, so its weight in the filled states can be too high.", "The remaining notes are on the crystal's structure and ground state.", "In our tests on oxides, the gap in r²SCAN with a U missed measured ones by 0.5 eV on average, and was about as often too wide as too narrow.", "r²SCAN+U can choose the wrong magnetic order, or give one to a crystal that really has none."], "caution": "The crystal's structure or ground state is in some doubt; see the notes after the results.", "structure": {"cell": {"a": 5.218, "c": 14.017}, "sites": [["Co", "3a", 0, 0, 0], ["Sc", "3a", 0, 0, 0.2162], ["Sc", "3a", 0, 0, 0.7144], ["Ti", "3a", 0, 0, 0.5065], ["O", "9b", 0.0029, 0.7104, 0.6072], ["O", "9b", 0.0066, 0.3671, 0.7787]], "relaxed_in": "r²SCAN+U (U = 2.3 eV on Co and 1.4 eV on Ti)", "starting_structure": "a calculated one from the Alexandria database"}, "values": {"filled_shells": {"Co 3d": {"electrons_per_atom": 7.2, "centre_eV": -2.42, "lower_mark_eV": -4.9, "upper_mark_eV": -0.1}, "Sc 3d": {"electrons_per_atom": 1.2, "centre_eV": -3.23, "lower_mark_eV": -4.7, "upper_mark_eV": -1.4}, "Ti 3d": {"electrons_per_atom": 1.9, "centre_eV": -3.52, "lower_mark_eV": -4.8, "upper_mark_eV": -1.5}, "O 2p": {"electrons_per_atom": 5.0, "centre_eV": -2.73, "lower_mark_eV": -4.6, "upper_mark_eV": -1.0}}, "shares_within_0.3_eV_of_the_valence_band_top_percent": {"Co 3d": 64, "O 2p": 31, "Sc 3d": 2, "Ti 3d": 1, "the rest": 1}, "shares_within_0.3_eV_of_the_conduction_band_bottom_percent": {"Ti 3d": 61, "Co 3d": 14, "Sc 3d": 13, "O 2p": 9, "the rest": 3}, "shares_of_the_highest_filled_state_percent": {"Co 3d": 60, "O 2p": 36, "Sc 3d": 2, "Ti 3d": 1, "the rest": 1}, "shares_of_the_lowest_empty_state_percent": {"Ti 3d": 52, "Co 3d": 24, "Sc 3d": 15, "O 2p": 6, "the rest": 3}}, "ground_state": {"method": "r²SCAN+U", "program": "our DFT code", "energy_above_hull_meV_per_atom": 22, "magnetic_order": "antiferromagnetic"}, "notes_on_the_results": {"notes": ["The remaining notes are on the crystal's structure and ground state.", "The electrons with a U may settle in several states, and this is the lowest that a search found in this cell."]}, "run_times": {"this_property": ["Our DFT code, r²SCAN+U single point with density of states (20 atoms, 6×6×6 k-mesh, 13×13×13 k-mesh for the density of states, spin-polarised): 1.9 min on 16 vCPUs (AMD EPYC)."]}}